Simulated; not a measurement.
{"formula": "Ca2BiIrO8", "space_group": "Cmmm", "property": "orbital make-up of the electronic states", "method": {"name": "r²SCAN, with Löwdin's projections of the states", "program": "our DFT code", "known_error": "In our tests on 61 crystals, our DFT code and VASP agreed within 0.05 eV on a centre and 1 point on a share nine times in ten, but another choice of orbitals often changes a share by 10 to 60% of itself, and typically moves a centre by 0.1 eV, or by 0.3 for an early metal's d and 0.7 for a metal's p."}, "notes": ["Our DFT code projects the states on free atoms' orbitals, made orthogonal by Löwdin's method, and our own script averages over energy, so counts and shares are approximate.", "A shell's centre is the mean energy of the middle 80% of its filled states, over all its element's atoms, and its marks are the means around their 10% and 90% points. Its count includes its share of the bonds, so a formally empty shell has one too.", "What a shell has below the lowest energy that is counted, as in the 2s bands of N, O and F, is left out, so its count can be short.", "Energies are from the valence-band top, and states are counted down to −12 eV, or −17 for Bi 6s. A shell may have gaps between its marks, so its centre is a mean and needn't be a level. Weight in a distant band can pull a mark far out, and the centre too.", "The shares of the highest filled and the lowest empty state are means over any states that are degenerate with them. Those within 0.3 eV can differ, since a flatter band nearby can outweigh that state.", "The rest of the states lies in shells that aren't named, such as most elements' outer s, or in no orbital, as between the atoms. Most metals' empty p shells aren't projected on, so their neighbours' counts and shares take in part of that weight.", "The empty d shell of Ca is projected on for the shares, and not for the counts.", "The d shell of Ca is wide enough to take in part of the neighbours' states, so its weight in the filled states can be too high.", "These states are calculated without spin–orbit coupling, which would split Bi 6p and Ir 5d."], "caution": "The crystal's structure or ground state is in some doubt; see the notes after the results.", "structure": {"cell": {"a": 7.019, "b": 7.233, "c": 6.576}, "sites": [["Ca", "4k", 0, 0, 0.2511], ["Bi", "2b", 0.5, 0, 0], ["Ir", "2c", 0.5, 0, 0.5], ["O", "4g", 0.2117, 0, 0], ["O", "4h", 0.2445, 0, 0.5], ["O", "8n", 0, 0.3232, 0.2778]], "relaxed_in": "r²SCAN", "starting_structure": "a calculated one from the Alexandria database"}, "values": {"filled_shells": {"Bi 6s": {"electrons_per_atom": 1.2, "centre_eV": -8.73, "lower_mark_eV": -11.0, "upper_mark_eV": -5.9}, "Bi 6p": {"electrons_per_atom": 1.1, "centre_eV": -3.65, "lower_mark_eV": -6.0, "upper_mark_eV": -1.7}, "Ir 5d": {"electrons_per_atom": 5.8, "centre_eV": -5.57, "lower_mark_eV": -6.8, "upper_mark_eV": -1.1}, "O 2p": {"electrons_per_atom": 4.9, "centre_eV": -2.34, "lower_mark_eV": -5.9, "upper_mark_eV": -0.7}}, "shares_within_0.3_eV_of_the_valence_band_top_percent": {"O 2p": 63, "Ir 5d": 28, "Ca 3d": 3, "Bi 6s": 1, "Bi 6p": 1, "the rest": 3}, "shares_within_0.3_eV_of_the_conduction_band_bottom_percent": {"O 2p": 56, "Ir 5d": 38, "Ca 3d": 3, "the rest": 2}, "shares_of_the_highest_filled_state_percent": {"O 2p": 67, "Ir 5d": 25, "Ca 3d": 3, "Bi 6s": 1, "the rest": 3}, "shares_of_the_lowest_empty_state_percent": {"O 2p": 51, "Ir 5d": 41, "Ca 3d": 6, "the rest": 1}}, "ground_state": {"method": "r²SCAN", "program": "our DFT code", "energy_above_hull_meV_per_atom": 89, "magnetic_order": "none"}, "notes_on_the_results": {"notes": ["The remaining notes are on the crystal's structure and ground state.", "In r²SCAN, a gap as narrow as this crystal's is often half the real one, or less."]}, "run_times": {"this_property": ["Our DFT code, r²SCAN single point with density of states, 2 runs (12 atoms, 180 k-points, 1,089-point k-mesh for the density of states): 14 to 16 s each on 16 vCPUs (AMD EPYC).", "Of these, the runs added for the analysis of the shells (methods run: r²SCAN) used 4.3 vCPU-minutes.", "Of these, the runs added for the analysis of the band edges (methods run: r²SCAN) used 3.7 vCPU-minutes.", "A calculation may also rest on runs that weren't added for it."]}}